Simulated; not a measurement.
{"formula": "AgMgGaF6", "space_group": "P-31c", "property": "point defect", "of": {"defect": "Ga on Mg's site"}, "method": {"name": "HSE06 supercell at one k-point, with the atoms held where r²SCAN left them after a search in PBEsol, and corrected for its size", "program": "VASP 6.6.1, with our DFT code for the band gap and the permittivities, and pydefect 0.10.1 for the correction"}, "notes": ["Charges from +1 to −1 were calculated, in a supercell of 72 atoms whose images lie 10.3 Å apart. There, at one mean-value k-point, away from Γ, VASP relaxed ten defect structures with PBEsol, and then, with r²SCAN, the best at each charge that the defect held. A relaxation stops, often at its first step in the second functional, once it is predicted to gain under 4 meV more in the first or 8 meV in the second, and that gain is counted. One that runs out of steps may have up to 50 meV left. The size correction (after Kumagai and Oba) uses a static permittivity of 5.6.", "Only the nearest neighbours are listed, so longer bonds may be left out.", "The remaining notes are on the crystal's structure and ground state.", "r²SCAN puts Cu's and Ag's filled d levels too high, so such a compound's gap is typically 1 to 2 eV too narrow, and can close."], "caution": "Some of these results are doubtful; see the notes after them.", "values": {"host_band_gap_eV": 4.56, "stable_charges": null, "transition_levels": [{"charges": "+1/-1", "above_valence_band_eV": null, "below_conduction_band_eV": null}]}, "structure": {"cell": {"a": 5.202, "c": 10.284}, "sites": [["Ag", "2b", 0, 0, 0], ["Mg", "2c", "1/3", "2/3", 0.25], ["Ga", "2d", "2/3", "1/3", 0.25], ["F", "12i", 0.0132, 0.3806, 0.6482]], "relaxed_in": "r²SCAN", "starting_structure": "a calculated one from the Alexandria database"}, "ground_state": {"method": "r²SCAN", "program": "our DFT code", "energy_above_hull_meV_per_atom": 28, "magnetic_order": "none"}, "notes_on_the_results": {"notes": ["VASP then ran HSE06 on three of the defect's structures and on the perfect cell, with the atoms held. Those are the states that were stable in r²SCAN or might become so, and the hybrid hasn't tested any other charge. The valence-band top is the perfect cell's highest level, moved by r²SCAN's step from its k-point to the true top, and the gap of 4.6 eV is HSE06's by our DFT code.", "As the Fermi level rises through the gap, the defect's charge seems to go from +1 to −1. (+1/−1) isn't settled: at a charge of 0, the study in r²SCAN, with self-interaction taken out, traps its electron, and the hybrid binds it less than that study does, and by under 0.6 eV if at all, on a structure from that study. Whatever that state's energy, the charges +1 and −1 cross 3.78 eV above the valence-band top and 0.78 eV below the conduction-band bottom, so the donor level is at least that deep. The charge of −1 may not be stable at all, since the state at a charge of 0 may lie lower.", "Counting from the valence-band top, the study from r²SCAN's energies, in the same gap, has (+1/0) at 3.21 eV; (0/−1) unsettled at 4.16 eV. That study's energy at a charge of 0 isn't plain r²SCAN's, whose self-interaction tends to spread a carrier. The trapped electron's energy is taken from its orbital, as calculated in the same structure without that carrier. Not all of that study's levels are settled.", "At a charge of +1, it has 6 F at 1.92 Å, where Mg had 6 F at 1.99 Å. At a charge of −1, it has 6 F at 2.30 to 2.43 Å, where Mg had 6 F at 1.99 Å, and lies 0.8 Å off the site, and 2 F atoms have moved 0.7 to 0.8 Å away from the defect's site.", "With self-interaction taken out, the study in r²SCAN traps an electron 1.35 eV from the conduction-band bottom, at a charge of 0. Methods can differ by half an eV or more on such a carrier, even on one structure.", "These further numbers aren't settled. A state at a charge of 0 isn't counted, since a carrier is bound less than in r²SCAN with its self-interaction taken out. If it is counted, then by HSE06's own states, at +1, 0 and −1, the metastable (+1/0) lies 0.42 eV below the conduction-band bottom.", "HSE06 often makes so wide a gap too narrow, by a few tenths of an eV or, in the widest, by over 2 eV, so levels may lie further from one edge or both than is given, and one just inside the true gap may be missed."], "on_the_method": {"known_error": "This sort of defect wasn't checked systematically, but donors' levels deeper than 0.1 eV were 0.3 eV from measured ones on average, and anion vacancies' 0.5 eV."}}, "run_times": {"this_property": ["Our DFT code, r²SCAN single point, 2 runs (18 atoms): 8 s (48 k-points) and 14 s (196 k-points) on 4 vCPUs (AMD EPYC).", "Our DFT code, HSE06 single point with band energies (18 atoms, 48 k-points, bands at 2 k-points): 78 s on 16 vCPUs (Intel Xeon).", "Our DFT code, r²SCAN single point with band energies (18 atoms, 108 k-points, bands at 4 k-points): 12 s on 4 vCPUs (AMD EPYC).", "Our DFT code, r²SCAN DFPT Γ-point phonons, permittivity and Born charges with their ground state (18 atoms, 75 k-points, further k-points of its own for the field's response): 42 s on 16 vCPUs (AMD EPYC).", "pydefect, finite-size charge corrections, 15 runs: 2 to 4 s each on 4 vCPUs, summing to 34 s.", "Its runs, timed or not, include those on the perfect crystal, and the semilocal search for the defect's structures."]}}